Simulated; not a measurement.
{"formula": "LaCuSe2", "space_group": "P2_1/c", "property": "elastic stiffness", "method": {"name": "r²SCAN, from the stresses under strains of about 1% with the atoms relaxed, at 0 K", "program": "dft", "known_error": "In our tests of r²SCAN on semiconductors and insulators without moments, the bulk modulus was typically 6% from the measured one (167 crystals), and the shear modulus 4%, mostly too high (57)."}, "notes": ["The constants are the independent ones, in Voigt's notation, with x along a and y in the plane of a and b.", "The first three moduli are a polycrystal's, as Hill's means of Reuss's and Voigt's bounds, and they give the sound speeds and the Debye temperature. The hydrostatic bulk modulus is a single crystal's, in the limit of zero pressure. The minimum conductivity is Cahill's estimate of what vibrations alone would carry in the same solid fully disordered, at high temperature, and isn't the crystal's.", "An elastically stable crystal can still have unstable vibrations.", "The remaining notes are on the crystal's structure and ground state.", "r²SCAN puts Cu's and Ag's filled d levels too high, so such a compound's gap is typically 0.6 to 1.1 eV too narrow, and can close."], "structure": {"cell": {"a": 6.853, "b": 7.596, "c": 7.24, "beta": 97.26}, "sites": [["La", "4e", 0.191, 0.0503, 0.2999], ["Cu", "4e", 0.4314, 0.6571, 0.452], ["Se", "4e", 0.0901, 0.7249, 0.4985], ["Se", "4e", 0.4088, 0.1144, 0.7229]], "relaxed_in": "r²SCAN", "starting_structure": "a measured one from the Crystallography Open Database"}, "values": {"bulk_modulus_GPa": 63.4, "shear_modulus_GPa": 33.1, "young_modulus_GPa": 84.6, "poisson_ratio": 0.28, "elastically_stable": true, "elastic_constants_GPa": {"C11": 83.1, "C12": 46.1, "C13": 42.6, "C22": 129, "C23": 42.5, "C33": 105, "C44": 37.3, "C55": 29.1, "C66": 42.1, "C15": 3.5, "C25": -2.9, "C35": -1.9, "C46": -3.7}, "density_g_per_cm3": 6.4, "hydrostatic_bulk_modulus_GPa": 62.4, "bulk_modulus_bounds_GPa": [62.4, 64.4], "shear_modulus_bounds_GPa": [32.2, 34.1], "universal_anisotropy_index": 0.33, "bulk_over_shear_modulus": 1.91, "young_moduli_along_x_y_z_GPa": [57.6, 98.7, 79.2], "linear_compressibilities_along_x_y_z_per_TPa": [7.57, 3.36, 5.1], "longitudinal_sound_speed_km_per_s": 4.1, "transverse_sound_speed_km_per_s": 2.27, "mean_sound_speed_km_per_s": 2.53, "debye_temperature_K": 264, "minimum_lattice_thermal_conductivity_W_per_m_K": 0.59}, "measured": ["Measured: density 6.65 g/cm³ (monoclinic, X-ray)."], "ground_state": {"method": "r²SCAN", "program": "dft", "energy_above_hull_meV_per_atom": 0, "magnetic_order": "none"}, "run_times": {"this_property": ["r²SCAN relaxation in a fixed cell for the elastic constants, 9 runs (16 atoms, 48 k-points): from 19 s to 67 s (both of those: 5 steps) on 16 vCPUs, summing to 4.3 min."]}}